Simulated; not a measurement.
{"formula": "C4H4CaO6", "space_group": "C2/c", "property": "point defect", "of": {"defect": "N on O's site", "site": ["O", "8f", 0.0482, 0.3393, 0.9859]}, "method": {"name": "r²SCAN+rVV10 supercell at one k-point, searched from several starting structures in PBEsol, corrected for its size, and set against HSE06's band edges", "program": "VASP 6.6.1, with our DFT code for the band edges and the permittivity, and pydefect 0.10.1 for the correction", "known_error": "Twenty-four acceptors' levels were 0.26 eV from measured ones on average, and mostly too deep; formation energies were 0.5 eV off for Schottky and Frenkel pairs, nearly all in halides, and a like calculation of neutral oxygen vacancies was 0.8 eV off."}, "notes": ["The remaining notes are on the crystal's structure and ground state.", "The gap in r²SCAN+rVV10 is typically 20 to 30% too narrow, by our tests."], "caution": "Some of these results are doubtful; see the notes after them.", "structure": {"cell": {"a": 17.462, "b": 7.839, "c": 9.404, "beta": 121.6}, "sites": [["Ca", "8f", 0.1249, 0.2308, 0.2989], ["H", "8f", 0.0745, 0.4044, 0.8511], ["H", "8f", 0.1313, 0.1044, 0.9347], ["H", "8f", 0.1549, 0.4186, 0.6509], ["H", "8f", 0.2298, 0.2237, 0.8866], ["C", "8f", 0.0262, 0.305, 0.5317], ["C", "8f", 0.1146, 0.351, 0.6906], ["C", "8f", 0.1656, 0.1863, 0.7763], ["C", "8f", 0.1886, 0.088, 0.6638], ["O", "8f", 0.0329, 0.2305, 0.419], ["O", "8f", 0.0482, 0.3393, 0.9859], ["O", "8f", 0.1048, 0.4605, 0.7988], ["O", "8f", 0.1152, 0.0805, 0.8193], ["O", "8f", 0.1695, 0.0676, 0.1419], ["O", "8f", 0.2261, 0.1683, 0.5999]], "relaxed_in": "r²SCAN+rVV10", "starting_structure": "a measured one from the Crystallography Open Database"}, "values": {"host_band_gap_eV": 6.31, "stable_charges": [1, -1], "transition_levels": [{"charges": "+1/-1", "above_valence_band_eV": 2.49, "below_conduction_band_eV": 3.82}], "formation_energy_with_fermi_level_at_valence_band_top_eV": {"+1": 0.6, "0": 3.24, "-1": 5.58}, "formation_energy_with_fermi_level_in_mid_gap_eV": 2.42, "growth_for_these_energies": {"chemical_potentials_from_elements_at_0_K_eV": {"N": -1.03, "O": -2.08}, "in_equilibrium_with": ["the phases into which the crystal would decompose, in its place", "elemental C", "N₂ gas at 1000 K and 1 bar", "solid CO₂ from the Materials Project", "solid CaCO₃ from the Materials Project", "solid CaCO₃·6H₂O from the Materials Project"]}, "capture_of_a_carrier": {"charge_before": 0, "captures": "electron", "zero_phonon_line_eV": 3.97, "relaxation_energy_eV": 1.98, "mean_phonon_energy_meV": 105, "huang_rhys_factor": 18.9, "classical_barrier_to_nonradiative_capture_eV": 0.5, "emission_peak_if_radiative_eV": 1.99, "emission_width_at_300_K_eV": 1.09}}, "ground_state": {"method": "r²SCAN+rVV10", "program": "our DFT code", "energy_above_hull_meV_per_atom": 133, "magnetic_order": "none"}, "notes_on_the_results": {"notes": ["Charges from +1 to −1 were calculated, in a supercell of 120 atoms whose images lie 9.6 Å apart. There, at one mean-value k-point, away from Γ, VASP relaxed 13 defect structures with PBEsol, and then, with r²SCAN+rVV10, the best at each charge that the defect held. A relaxation stops, often at its first step in the second functional, once it is predicted to gain under 4 meV more in the first or 8 meV in the second, and that gain is counted. One that runs out of steps may have up to 50 meV left. The size correction (after Kumagai and Oba) uses a static permittivity of 4.7 to 5.5 by axis. Of three sites it is on the one that is lowest at a charge of −1, by 0.58 and 0.84 eV in PBEsol. Its other charges were started only there, and on another site its levels may differ. Of the six sites that O has, only three were calculated.", "Aligned by the mean electrostatic potential, HSE06's valence-band top lies 0.79 eV below r²SCAN+rVV10's, and its conduction-band bottom 0.56 eV above r²SCAN+rVV10's, whose gap is 4.96 eV with the supercell's settings. Unless it is said below, a deep level stays put while those edges move, so its depth changes by that edge's shift.", "The level (+1/−1) takes more than one electron at once (negative U), and there the charge 0 lies 0.15 eV higher.", "At a charge of −1, it has 1 H at 1.04 Å and 1 C at 1.29 Å, where O had 1 C at 1.25 Å. At a charge of +1, it has 1 C at 1.20 Å, where O had 1 C at 1.25 Å, and lies 1.3 Å off the site.", "By these energies the crystal can't form from H₂ and O₂ at 1000 K and 1 bar (−0.71 eV for H and −1.10 eV for O), so, of the growths that its competing phases allow, the one that needs the least of those gases is taken, whether or not it is the best. These energies put the crystal 133 meV per atom above its competing phases of other formulas, so it is taken as level with them, which narrows the chemical potentials' range or fixes them.", "At a charge of 0 the defect can capture an electron from the conduction-band bottom, which frees 3.97 eV. The atoms then move, by 2.9 amu^½ Å in mass-weighted distance, and give 1.98 eV to phonons, so the emission peaks at 1.99 eV. Of that relaxation, 0.37 eV is the correction for the cell's size, mostly for the ions' polarisation beyond it. The motion and its forces are only those within the cell. By the forces that set off that motion, the phonons' mean energy is 105 meV, and so the Huang–Rhys factor is 19. That makes the band 1.07 eV wide at half its height in the cold, and 1.09 eV at 300 K. The two states' parabolas cross 0.50 eV up, which is the classical barrier to capture without light. Any error in HSE06's gap passes into these energies. This capture is at the level (0/−1), 2.34 eV above the valence-band top and 3.97 eV below the conduction-band bottom. That isn't among the levels above, since the state at a charge of 0 misses being stable by 0.15 eV where it comes nearest. In that state, with one unpaired electron and 75% of the atoms' spin on one N, it has 1 C at 1.28 Å, where O had 1 C at 1.25 Å. Stiff modes rule the phonons' mean energy, so the Huang–Rhys factor is a lower bound. The electron is taken from its band's edge, though by this method it first traps itself in this crystal, by 1.18 eV, which would lower the zero-phonon line by as much. In our tests in GaN, this method's emission peaks were 0.15 to 0.9 eV too low.", "With the Fermi level less than 0.73 eV below the conduction-band bottom its energy is below zero, so it would form until it had pushed the Fermi level back. No growth is in equilibrium with so unstable a crystal. Its own atoms' chemical potentials are on average 0.13 eV higher than those that are used, and one element's may be many times that, which would shift the formation energies, but not the levels.", "Only the nearest neighbours are listed, so longer bonds may be left out. HSE06 often makes so wide a gap too narrow, by a few tenths of an eV or, in the widest, by over 2 eV, so levels may lie further from one edge or both than is given, and one just inside the true gap may be missed. The edges' error also passes into the formation energies of charged states, and of those with a shallow or localised carrier."]}, "run_times": {"this_property": ["Our DFT code, r²SCAN single point, 2 runs (60 atoms): 9 s (24 k-points) and 16 s (72 k-points) on 16 vCPUs (AMD EPYC).", "Our DFT code, r²SCAN single point with band energies, 4 runs (60 atoms): from 12 s (24 k-points, bands at 15 k-points) to 33 s (24 k-points, bands at 64 k-points) on 16 vCPUs, summing to 75 s.", "Our DFT code, HSE06 single point (60 atoms, 16 k-points): 1.9 min on 16 vCPUs (AMD EPYC).", "Our DFT code, r²SCAN DFPT Γ-point phonons, permittivity and Born charges with their ground state (60 atoms, 24 k-points, further k-points of its own for the field's response): 5.1 min on 16 vCPUs (Intel Xeon).", "pydefect, finite-size charge corrections, 16 runs: 2 to 4 s each on 4 vCPUs (AMD EPYC), summing to 42 s.", "Its runs, timed or not, include those on the perfect crystal, and any on an element, but not those behind its hull of competing phases."]}}